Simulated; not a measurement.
{"formula": "Ba2Zn7Ga", "space_group": "P-4m2", "property": "Bader charges", "method": {"name": "r²SCAN, with Bader's analysis of the density", "program": "our DFT code", "known_error": "In our tests on over 100 crystals, our DFT code's and VASP's mean charges of an element differed by 0.01 e in the median, and by about 0.3 e at most, in perchlorates, where our DFT code's match a calculation with all the electrons."}, "notes": ["Sites are numbered by element in the order of the structure's list, and are given only where an element's atoms differ by 0.05 e or more.", "A Bader charge is not an oxidation state: in a salt it's usually smaller, and in an alloy it also counts how the atoms share the space.", "Our own script averages the atoms' charges, and gives any maximum of the density on a bond between two like atoms of a non-metal or metalloid to those atoms.", "Electrons between the atoms, as in an electride, count as an atom's unless the density has a maximum there."], "values": {"mean_charges_e": {"Ba": 1.23, "Zn": -0.3, "Ga": -0.33}, "charges_of_unlike_sites_e": {"Zn1": -0.23, "Zn2": -0.23, "Zn3": -0.19, "Zn4": -0.36, "Zn5": -0.38}, "mean_basin_volumes_Å3": {"Ba": 26.7, "Zn": 20.6, "Ga": 22.0}}, "structure": {"cell": {"a": 4.494, "c": 10.885}, "sites": [["Ba", "2g", 0, 0.5, 0.2503], ["Zn", "1a", 0, 0, 0], ["Zn", "1b", 0.5, 0.5, 0], ["Zn", "1c", 0.5, 0.5, 0.5], ["Zn", "2g", 0, 0.5, 0.6227], ["Zn", "2g", 0, 0.5, 0.8816], ["Ga", "1d", 0, 0, 0.5]], "relaxed_in": "r²SCAN", "starting_structure": "a calculated one from the Alexandria database"}, "ground_state": {"method": "r²SCAN", "program": "our DFT code", "energy_above_hull_meV_per_atom": 73, "magnetic_order": "none"}, "run_times": {"this_property": ["Our DFT code, r²SCAN single point with Bader charges (10 atoms, 384 k-points): 48 s on 4 vCPUs (AMD EPYC)."]}}